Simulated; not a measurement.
{"formula": "Ba2ZnN2", "space_group": "I4/mmm", "property": "surface energy and band edges", "of": {"face": "(1 1 0)", "termination": "Ba2ZnN2, with Ba2ZnN2 at 2.95 Å beneath it as cut"}, "method": {"name": "r²SCAN on a slab, with HSE06 for the band edges that are marked so", "program": "dft", "known_error": "In our tests on ten faces, ionisation energies were on average 0.4 eV off in HSE06 and 0.8 in r²SCAN, and up to 1.1 and 1.7 too low (MgO), and seven faces' affinities 0.3 and 0.4 eV off on average, and up to 0.9 and 1.2; the surface energy is untested."}, "notes": ["Those differ slightly, which adds to the error of any difference between the runs, and can by itself fail a check.", "The band edges are the crystal's own, and leave out the face's states in the gap.", "The cut breaks 10.5 Ba–N (2.96 Å) bonds per nm², for the two new faces together.", "The slab is bare and stoichiometric. A learned potential (PET-OMat) chose its cut and starting positions, from which r²SCAN relaxed it, with its middle held. A reconstruction may have been missed."], "structure": {"cell": {"a": 4.175, "c": 12.904}, "sites": [["Ba", "4e", 0, 0, 0.3444], ["Zn", "2a", 0, 0, 0], ["N", "4e", 0, 0, 0.1409]], "relaxed_in": "r²SCAN", "starting_structure": "a measured one from the Crystallography Open Database", "slab": {"atoms": 35, "thickness_A": 20.7, "surface_cell": {"a": 5.9, "b": 7.1, "gamma": 114.6}}}, "values": {"surface_energy_J_per_m2": 0.42, "ionisation_energy_eV": 2.87, "electron_affinity_eV": 2.14, "ionisation_energy_hse06_eV": 3.23, "electron_affinity_hse06_eV": 1.95, "gap_at_face_eV": 0.54, "filled_surface_states_above_valence_top_eV": 0.18, "tensile_surface_stress_averaged_over_directions_N_per_m": 0.9, "outer_atoms_move_out_from_slab_middle_A": {"Zn": -0.06, "N": -0.17, "Ba": -0.03}}, "ground_state": {"method": "r²SCAN", "program": "dft", "energy_above_hull_meV_per_atom": 0, "magnetic_order": "none"}, "notes_on_the_results": {"notes": ["The remaining notes are on the crystal's structure and ground state.", "At its size, the gap in r²SCAN is typically 20 to 40% too narrow, by our tests, and can be under half the real one."]}, "run_times": {"this_property": ["The learned potential PET-OMat, first guess at the structure, which DFT may not use (5 atoms): 9 s on 4 vCPUs (AMD EPYC).", "The learned potential PET-OMat, screening and relaxations of candidate slabs, 3 runs (at most 128 atoms): from 24 s (1 face) to 2.4 min (13 faces) on 16 vCPUs, summing to 3.4 min.", "r²SCAN relaxation in a fixed cell, 7 runs (cell with vacuum): from 14 s (25 atoms, 16 k-points, 4 steps) to 55 s (30 atoms, 45 k-points, 4 steps) on 16 vCPUs (AMD EPYC), summing to 3.1 min.", "r²SCAN single point, 6 runs: from 11 s (5 atoms, 300 k-points) to 38 s (20 atoms, 28 k-points, cell with vacuum) on 4 vCPUs (AMD EPYC), summing to 2.2 min.", "r²SCAN single point, 3 runs: from 18 s (35 atoms, 25 k-points, cell with vacuum) to 35 s (10 atoms, 1,001 k-points) on 16 vCPUs (AMD EPYC), summing to 73 s.", "r²SCAN single point with band energies, 2 runs (cell with vacuum): 37 s (35 atoms, 25 k-points, bands at 26 k-points) and 52 s (30 atoms, 28 k-points, bands at 32 k-points) on 16 vCPUs (AMD EPYC).", "r²SCAN single point with band energies (5 atoms, 147 k-points, bands at 1 k-point): 5 s on 4 vCPUs (AMD EPYC).", "HSE06 single point with band energies (5 atoms, 147 k-points, bands at 1 k-point): 14 s on 16 vCPUs (AMD EPYC).", "HSE06 single point, 2 runs (cell with vacuum): 3.9 min (25 atoms, 9 k-points) and 7.6 min (20 atoms, 16 k-points) on 16 vCPUs (AMD EPYC).", "r²SCAN single point, 2 runs (91 k-points, cell with vacuum): 47 s (20 atoms) and 79 s (30 atoms) on 16 vCPUs (AMD EPYC).", "r²SCAN single point with band energies (30 atoms, 91 k-points, bands at 35 k-points, cell with vacuum): 2.1 min on 16 vCPUs (AMD EPYC).", "Together these used 6.8 vCPU-hours.", "These runs were for 3 cuts of its faces together."]}}